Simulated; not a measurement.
{"formula": "HfZrFeGe2", "space_group": "C2/m", "property": "plasma frequency and Fermi velocity", "method": {"name": "r²SCAN", "program": "The DFT code and BoltzTraP2 26.3.1", "known_error": "In our tests on 28 metals, its plasma frequencies missed the measured ones by 13% in the median and were mostly too high, most of all in the magnets Fe and FeSn, at 1.7 and 2.6 times the measured."}, "notes": ["BoltzTraP2 interpolated the bands from 2550 irreducible k-points. The sums over the Fermi surface are at 300 K, without spin–orbit coupling, averaged over magnetic domains. The plasma frequency is Drude's, unscreened. All electrons are taken to have one mean free path λ, which isn't calculated. Correlations that make electrons heavier are left out.", "These are the figures of the magnetic order that is given, and can change much with that order.", "The remaining notes are on the crystal's structure and ground state.", "r²SCAN puts the magnetic metals Cr, Fe and Co too low in energy beside many of their compounds, so one that has been made can seem unstable, most of all where that element is among its competing phases.", "A non-collinear magnetic order, of which none was calculated, may be lower.", "r²SCAN can give a metal moments that are too large, or that the real one lacks, and can choose the wrong order."], "caution": "The crystal's structure or ground state is in some doubt; see the notes after the results.", "values": {"plasma_frequency_eV": 2.0, "rms_fermi_velocity_1e5_m_per_s": 2.52, "resistivity_times_mean_free_path_1e-16_ohm_m2": 33.9, "lowest_plasma_frequency_eV": 1.84, "highest_plasma_frequency_eV": 2.11, "resistivity_times_mean_free_path_along_best_axis_1e-16_ohm_m2": 31.1, "resistivity_times_mean_free_path_along_worst_axis_1e-16_ohm_m2": 39.0}, "structure": {"cell": {"a": 10.06, "b": 3.95, "c": 9.691, "beta": 118.1}, "sites": [["Hf", "4i", 0.0064, 0, 0.33], ["Zr", "4i", 0.1873, 0, 0.1007], ["Fe", "4i", 0.2848, 0, 0.6332], ["Ge", "4i", 0.3544, 0, 0.424], ["Ge", "4i", 0.4798, 0, 0.1225]], "relaxed_in": "r²SCAN", "starting_structure": "a calculated one from the Open Quantum Materials Database"}, "ground_state": {"method": "r²SCAN", "program": "dft", "energy_above_hull_meV_per_atom": 49, "magnetic_order": "antiferromagnetic"}, "notes_on_the_results": {"notes": ["The plasma frequency is 2.11 eV at 14° from a, 2.04 at 14° from the normal to the ab plane and 1.84 along b, with a root mean square of 2.00. On their own k-mesh, these sums have 0.41 states per eV and atom at the Fermi level.", "The resistivity times λ is 31.1 × 10⁻¹⁶ Ω m² at 11° from c, 32.5 at 11° from the normal to the bc plane and 39.0 along b, with a harmonic mean of 33.9.", "The remaining notes are on the crystal's structure and ground state.", "Against the structure on which the magnetic orders were first compared, the lowest one's relaxation strains the crystal by up to 2.9% and shifts atoms by up to 0.09 Å."]}, "run_times": {"this_property": ["r²SCAN single point with band energies, 12 runs (20 atoms, 400 k-points, spin-polarised): from 2.5 min (bands at 122 k-points) to 4.8 min (bands at 510 k-points) on 16 vCPUs (AMD EPYC), summing to 45 min.", "BoltzTraP2, band interpolation and Boltzmann transport, 4 runs (20 atoms, 16 bands): from 3 s (122 irreducible k-points) to 28 s (2,550 irreducible k-points) on 4 vCPUs (Intel Xeon), summing to 41 s.", "Together these used 12 vCPU-hours."]}}